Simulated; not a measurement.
{"formula": "Li2Sr2Nb4O13", "space_group": "I4/mmm", "property": "band gap", "method": {"name": "HSE06, without phonons or spin–orbit coupling, but for the values that name the coupling", "program": "dft", "known_error": "In our tests on 25 oxides of early transition metals to which it gave 2 to 4 eV, HSE06 missed the measured gap, mostly an edge of absorption, by 0.4 eV on average, and was usually too wide."}, "notes": ["Coordinates of k are in the reciprocal axes of the conventional cell."], "structure": {"cell": {"a": 3.947, "c": 34.02}, "sites": [["Li", "4d", 0, 0.5, 0.25], ["Sr", "4e", 0, 0, 0.3831], ["Nb", "4e", 0, 0, 0.0562], ["Nb", "4e", 0, 0, 0.1789], ["O", "2a", 0, 0, 0], ["O", "4e", 0, 0, 0.117], ["O", "4e", 0, 0, 0.2338], ["O", "8g", 0, 0.5, 0.0626], ["O", "8g", 0, 0.5, 0.1732]], "relaxed_in": "r²SCAN", "starting_structure": "a calculated one from the Materials Project"}, "values": {"band_gap_eV": 2.91, "gap_type": "indirect", "valence_top_at": "zone-boundary point k = (0.5, 0.5, 0)", "conduction_bottom_at": "Γ", "least_direct_gap_eV": 3.52, "least_direct_gap_at": "Γ", "band_gap_with_spin_orbit_eV": 2.91}, "ground_state": {"method": "r²SCAN", "program": "dft", "energy_above_hull_meV_per_atom": 24, "band_gap_eV": 1.99, "magnetic_order": "none"}, "notes_on_the_results": {"notes": ["Spin–orbit coupling doesn't change the gap in r²SCAN on this structure, and so is taken not to change HSE06's."]}, "run_times": {"this_property": ["HSE06 single point with band energies (21 atoms, 49 k-points, bands at 4 k-points): 36 s on 16 vCPUs (Intel Xeon).", "r²SCAN+SOC single point with band energies (21 atoms, 49 k-points, with a search for the band edges over many further k-points): 22 s on 16 vCPUs (Intel Xeon).", "Together these used 15 vCPU-minutes.", "Of these, the runs added for a study of the band edges with spin–orbit coupling (methods run: r²SCAN+SOC) used 5.9 vCPU-minutes.", "A calculation may also rest on runs that weren't added for it."]}}